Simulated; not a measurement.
{"formula": "CsMnBi", "space_group": "P4/nmm", "property": "magnetic ground state among collinear orders", "method": {"name": "r²SCAN+rVV10", "program": "dft", "known_error": "On insulators without a U in our tests, it told rightly whether a magnet has a net moment or is an antiferromagnet in 124 of 135, missed measured ordered moments by 0.4 μB on average, and gave an order to 9 of 22 that really have none. Its competing phases and elements may have used any of our builds. Put on one zero, their energies agreed within 0.13 meV per atom in nine of ten, but about one magnetic run in fifty ended in another state."}, "notes": ["The moments are spins alone, and a site's is that within a sphere whose radius is about 0.4 of its atom's shortest bond.", "The values with spin–orbit coupling rest on a further run, with no atom moved and the spins started along c. All the others leave it out.", "The ground state's two gaps alone don't show whether spin–orbit coupling has inverted the bands.", "Without spin–orbit coupling, the gap in r²SCAN+rVV10 of a compound of Pb, Bi or Po can be far wider than the real one, as it is in PbTe and Bi₂Te₃.", "With spin–orbit coupling a gap in r²SCAN+rVV10 is usually too narrow, unless the bands are inverted, so it needn't be nearer the real one than the gap without."], "caution": "Some of these results are doubtful; see the notes after them.", "structure": {"origin_choice": 2, "cell": {"a": 4.841, "c": 9}, "sites": [["Cs", "2c", 0.25, 0.25, 0.3549], ["Mn", "2a", 0.75, 0.25, 0], ["Bi", "2c", 0.25, 0.25, 0.825]], "relaxed_in": "r²SCAN+rVV10", "starting_structure": "a calculated one from the Materials Project"}, "values": {"magnetic_order": "antiferromagnetic", "kind_of_order_is_decided_in_this_method": true, "net_moment_μB_per_formula_unit": 0.0, "site_moments_μB": {"Mn": [4.38, -4.38]}, "with_spin_orbit": {"sizes_of_spin_moments_μB": {"Mn": 4.38}}, "without_it_on_the_same_k_points": {"sizes_of_spin_moments_μB": {"Mn": 4.38}}, "list_of_orders": [{"order": "the ground state's order (spins opposed in all of the Mn–Mn pairs at 3.49 Å, none at 4.94 Å and all at 8.91 Å)", "energy_meV_per_magnetic_atom": -187}, {"order": "spins opposed in all of the Mn–Mn pairs at 3.49 Å, none at 4.94 Å and none at 8.91 Å", "energy_meV_per_magnetic_atom": -187}, {"order": "spins opposed in half of the Mn–Mn pairs at 3.49 Å, all at 4.94 Å and all at 8.91 Å", "energy_meV_per_magnetic_atom": -132}, {"order": "spins opposed in half of the Mn–Mn pairs at 3.49 Å, all at 4.94 Å and none at 8.91 Å", "energy_meV_per_magnetic_atom": -132}, {"order": "parallel spins", "energy_meV_per_magnetic_atom": 0}]}, "measured": ["The measured magnetic order is antiferromagnetic, in a pattern that doubles the cell along c, by neutron diffraction (Schucht et al., Zeitschrift für anorganische und allgemeine Chemie, 1999).", "The measured ordered moment of its Mn atoms is 4.33 μB, at 8.5 K, by neutron diffraction, on a powder (Schucht et al., Zeitschrift für anorganische und allgemeine Chemie, 1999).", "A real order can be non-collinear, or repeat over a longer distance than any of the few arrangements that are calculated.", "An ordered moment that is measured by neutrons includes the orbital part, and in an antiferromagnet is lowered by zero-point fluctuations of the spins, while a calculated one is the spin within a sphere."], "ground_state": {"method": "r²SCAN+rVV10", "program": "dft", "energy_above_hull_meV_per_atom": 0}, "notes_on_the_results": {"notes": ["By their coarse meshes of k-points, the list's energies can be several meV off.", "Spins are opposed in all of the Mn–Mn pairs at 3.42 Å and in none at 4.84 Å.", "This is the lowest state found from eight collinear starts. The list's distances and energies, per Mn, are from rougher runs with fewer k-points, on the structure relaxed from parallel spins. With the two compared states relaxed and with the full k-points, this state lies 202 meV per Mn below parallel spins. The list leaves out further states, from −116 up. In the list, the state at 0 is a metal."]}}